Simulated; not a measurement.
{"formula": "SrTiAsF", "space_group": "P4/nmm", "property": "band gap", "method": {"name": "HSE06, without phonons or spin–orbit coupling", "program": "dft", "known_error": "In our tests HSE06 left no gap in two magnets that are measured to have one of about 1 eV or more."}, "notes": ["The calculation keeps the crystal's symmetry, so it could miss a gap that needs orbitals or charges to order, or atoms to pair.", "The remaining notes are on the crystal's structure and ground state.", "r²SCAN can give a metal moments that are too large, or that the real one lacks, and can choose the wrong order."], "caution": "The crystal's structure or ground state is in some doubt; see the notes after the results.", "values": {"band_gap_eV": 0.0}, "structure": {"origin_choice": 2, "cell": {"a": 4.096, "c": 9.456}, "sites": [["Sr", "2c", 0.25, 0.25, 0.3527], ["Ti", "2a", 0.75, 0.25, 0], ["As", "2c", 0.25, 0.25, 0.8242], ["F", "2b", 0.75, 0.25, 0.5]], "relaxed_in": "r²SCAN", "starting_structure": "a calculated one from the Open Quantum Materials Database"}, "ground_state": {"method": "r²SCAN", "program": "dft", "energy_above_hull_meV_per_atom": 42, "band_gap_eV": 0.0, "magnetic_order": "ferromagnetic", "kind_of_order_is_decided_in_this_method": false}, "notes_on_the_results": {"notes": ["The bands touch, cross or nearly do, so any gap is under 0.05 eV.", "The band edges aren't followed once the gap has closed, so how far the bands overlap or have crossed is unknown.", "It isn't counted as a half-metal in HSE06: the minority spin has a gap of 2.03 eV, but the Fermi level lies at or beyond its upper edge.", "The remaining notes are on the crystal's structure and ground state.", "The magnetic order is undecided, since the lowest states are too close to rank with confidence."]}, "run_times": {"this_property": ["HSE06 single point with band energies, 4 runs (8 atoms, 147 k-points, spin-polarised): from 47 s to 99 s (both of those: bands at 5 k-points) on 16 vCPUs (AMD EPYC), summing to 5.3 min.", "PBEsol+U single point, 4 runs (8 atoms, 16 k-points, spin-polarised): 7 to 10 s each on 4 vCPUs, summing to 31 s.", "PBEsol+U search for the lowest filling of the orbitals (8 atoms, 16 k-points, spin-polarised, light settings): 15 s on 4 vCPUs (AMD EPYC).", "Together these used 88 vCPU-minutes."]}}